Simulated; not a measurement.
{"formula": "BaCoRuAs2", "space_group": "I-4m2", "property": "optical response and colour of a metal", "method": {"name": "r²SCAN", "program": "dft", "known_error": "In our tests on 21 metals, its reflectance near 633 nm missed the measured one by 4 percentage points in the median, but by 19 to 28 in copper, TiN and AuAl₂, and in an earlier test by 38 in VN."}, "notes": ["The spectrum is that of independent particles, without local fields or spin–orbit coupling. The free electrons' damping isn't calculated, but taken as 0.1 eV. The transitions between bands are smeared by 0.1 eV, and their lifetimes, which would smooth peaks and dips, are left out.", "A reflectance is a flat surface's at normal incidence, and the colour is that of its mirror reflection in daylight. They and ε are means over polarisations. The film is free-standing and has that mean ε, and the sunlight is AM1.5G. The sphere is far smaller than the wavelength, and a value for a range is a mean over photon energy.", "The lowest plasmon is taken as the first energy at which ε₁ rises through zero with an ε₂ under 2, or under 5 if that zero is sharp. The strongest peak of energy loss can lie far higher. Over 8 eV ε₁ often grazes zero, so the plasmon can be many eV wide, and another zero could have counted. Its energy hasn't been tested against measurement.", "The remaining notes are on the crystal's structure and ground state.", "r²SCAN puts the magnetic metals Cr, Fe and Co too low in energy beside many of their compounds, so one that has been made can seem unstable, most of all where that element is among its competing phases."], "structure": {"cell": {"a": 3.985, "c": 12.912}, "sites": [["Ba", "2a", 0, 0, 0], ["Co", "2c", 0, 0.5, 0.25], ["Ru", "2d", 0, 0.5, 0.75], ["As", "4e", 0, 0, 0.3494]], "relaxed_in": "r²SCAN", "starting_structure": "a calculated one, made by putting other elements into a structure from the Materials Project or the Crystallography Open Database and relaxing it with the learned potential PET-OMat"}, "values": {"unscreened_plasma_energy_of_free_electrons_eV": 3.18, "least_unscreened_plasma_energy_over_polarisations_eV": 2.28, "polarisation_of_plasmon_and_onset": "across c", "lowest_plasmon_eV": 12.01, "interband_onset_eV": null, "reflectance_percent": {"450 nm": 36, "550 nm": 42, "633 nm": 45, "650 nm": 45}, "permittivity_at_633_nm": {"ε1": 1.9, "ε2": 14}, "interband_ε2": {"0.5 eV": 17, "0.75 eV": 10, "1 eV": 18, "1.25 eV": 24, "1.5 eV": 21, "2 eV": 14, "3 eV": 8.6, "5 eV": 7.7}, "colour_CIELAB": {"L*": 71, "a*": 2, "b*": 6, "C*": 7}, "sunlight_absorbed_by_an_opaque_piece_percent": 53, "daylight_through_a_10_nm_film_percent": 35, "width_of_hyperbolic_range_eV": 0.0, "absorption_of_a_small_sphere_in_water_um2_per_um3": {"400 to 700 nm": 18, "700 to 1350 nm": 6.3}, "mean_interband_ε2_from_800_to_2500_nm": 18}, "ground_state": {"method": "r²SCAN", "program": "dft", "energy_above_hull_meV_per_atom": 13, "magnetic_order": "none"}, "notes_on_the_results": {"notes": ["The free electrons' plasma energy is 3.18 eV (3.6 across c and 2.3 along c). The plasmon is given for light polarised across c, where the crystal conducts best. That polarisation's ε₁ first rises through zero at 0.68 eV, but with an ε₂ of 11 that is too damped to count as a plasmon. The lowest zero that is sharp, or has little loss, is the plasmon at 12.01 eV.", "Up to 8 eV, the mean ε₂ of the transitions between bands has local peaks of 20 at 0.4 eV, 25 at 1.3 eV and 7.9 at 5.2 eV. For light polarised across c, the ε₂ of the transitions between bands is already over 1 at 0.3 eV, the lowest energy that is looked at, so no onset is given. A clear window, in which it stays under 1 just above the plasmon, is looked for only where the plasmon lies under 5 eV.", "At 633 nm, by axis, ε is 2.6 + 17i across c and 0.41 + 7.8i along c. Depending on the polarisation, it reflects 49% across c and 37% along c, a contrast of 12 points.", "Between 0.5 and 5 eV, a small sphere of it in water absorbs with its most prominent peak at 3.40 eV, where its cross-section for each volume is 29 μm² per μm³ and ε is −1.4 + 8.5i for the polarisation that absorbs most. By 5 eV that cross-section has risen further, to 49. The sphere's plasmon needs ε₁ near −3.5 and a small ε₂.", "From 5.72 eV to 7.19 eV, ε₁ is negative for one polarisation and positive for another, and that is the widest of several such stretches. But to count as hyperbolic it has to be larger in size than ε₂ in both, and no such range is 0.05 eV wide. Within that stretch it comes nearest at 6.36 eV, where ε is 1.0 + 4.5i across c and −1.6 + 7.0i along c."]}, "run_times": {"this_property": ["r²SCAN single point with independent-particle optics (5 atoms, 576 k-points, 83 bands, k·p interpolation between the k-points): 59 s on 4 vCPUs (AMD EPYC)."]}}